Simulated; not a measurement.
{"formula": "Na2AgScCl6", "space_group": "R3", "property": "spin–orbit splittings at the band edges", "method": {"name": "r²SCAN with spin–orbit coupling", "program": "dft", "known_error": "In our tests on 11 semiconductors with no atom heavier than tellurium, r²SCAN's split-off energies were typically 5% under the measured ones (in Carrier and Wei, arXiv:cond-mat/0403409), while its gaps are usually too narrow, and its spin splittings have had only one test against measurement (Sakano et al., arXiv:1205.3005)."}, "notes": ["The bands, and so the gap, were made self-consistent with spin–orbit coupling, with no atom moved.", "Coordinates of k are in the reciprocal axes of the conventional cell.", "The remaining notes are on the crystal's structure and ground state.", "r²SCAN+rVV10 puts Cu's and Ag's filled d levels too high, so such a compound's gap is typically 1 to 2 eV too narrow, and can close."], "structure": {"cell": {"a": 6.76, "c": 17.911}, "sites": [["Na", "3a", 0, 0, 0], ["Na", "3a", 0, 0, 0.4892], ["Ag", "3a", 0, 0, 0.2004], ["Sc", "3a", 0, 0, 0.6898], ["Cl", "9b", 0.0093, 0.3783, 0.4317], ["Cl", "9b", 0.0463, 0.6792, 0.2701]], "relaxed_in": "r²SCAN+rVV10", "starting_structure": "a calculated one from the Alexandria database"}, "values": {"r²SCAN_gap_without_the_coupling_eV": 3.33, "r²SCAN_gap_with_the_coupling_eV": 3.3, "valence_top_at": "near k = (0.48, −0.01, 0.5)", "conduction_bottom_at": "zone-boundary point k = (0, 0.5, 1)", "valence_spin_splitting_meV": 5, "valence_spin_splitting_coefficient_α_eV_Å": 0.09, "conduction_spin_splitting_meV": 0, "conduction_spin_splitting_coefficient_α_eV_Å": "under 0.05"}, "ground_state": {"method": "r²SCAN+rVV10", "program": "dft", "energy_above_hull_meV_per_atom": 11, "magnetic_order": "none"}, "notes_on_the_results": {"notes": ["Without the coupling, neither edge is a threefold level that lies clear of the other bands, so no split-off energy is given.", "Spins at the valence edge: the band's two branches lie 4.9 meV apart. The edge lies 0.032 Å⁻¹ from the zone-boundary point k = (0.5, 0, 0.5), where time reversal makes them meet, and 1.2 meV higher than the band there. Near that point they part by 2αk, with a linear coefficient α of 0.09 eV Å roughly along [2 1 0], under 0.05 roughly along [0 1 0], and next to nothing at right angles to both. The spins mix Rashba's pattern with a radial one. Their component along any one axis makes up at most 77% of their squared length, with each direction of k weighted by its splitting squared. The points that are equivalent to it, or nearly, have other axes, and over them all the share is 37%. Rashba's pattern makes up 32% of the spins' squared length, with the same weights.", "Spins at the conduction edge: the band's two branches lie within 1 meV of each other. Near the zone-boundary point k = (0, 0.5, 1) they have no splitting that is linear in k, or one with a coefficient under 0.05 eV Å. The fit gives about 0.007, which is too small to be resolved here."]}, "run_times": {"this_property": ["r²SCAN single point, 2 runs (10 atoms): 8 s (50 k-points) and 12 s (196 k-points) on 4 vCPUs.", "r²SCAN single point with band energies, 2 runs (10 atoms, 50 k-points): 12 s (bands at 22 k-points) and 19 s (bands at 42 k-points) on 4 vCPUs (Intel Xeon).", "r²SCAN+SOC single point with band energies (10 atoms, 50 k-points, with a search for the band edges over many further k-points): 20 s on 16 vCPUs (Intel Xeon).", "Together these used 8.7 vCPU-minutes."]}}